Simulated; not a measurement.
{"formula": "Ba2Pd6Bi", "space_group": "C2/m", "property": "optical response and colour of a metal", "method": {"name": "r²SCAN", "program": "dft", "known_error": "In our tests on 21 metals, its reflectance near 633 nm missed the measured one by 4 percentage points in the median, but by 19 to 28 in copper, TiN and AuAl₂, and in an earlier test by 38 in VN."}, "notes": ["The spectrum is that of independent particles, without local fields or spin–orbit coupling. The free electrons' damping isn't calculated, but taken as 0.1 eV. The transitions between bands are smeared by 0.1 eV, and their lifetimes, which would smooth peaks and dips, are left out.", "A reflectance is a flat surface's at normal incidence, and the colour is that of its mirror reflection in daylight. They and ε are means over polarisations. The film is free-standing and has that mean ε, and the sunlight is AM1.5G. The sphere is far smaller than the wavelength, and a value for a range is a mean over photon energy.", "The lowest plasmon is taken as the first energy at which ε₁ rises through zero with an ε₂ under 2, or under 5 if that zero is sharp."], "values": {"unscreened_plasma_energy_of_free_electrons_eV": 3.43, "least_unscreened_plasma_energy_over_polarisations_eV": 2.81, "polarisation_of_plasmon_and_onset": "in the direction in which the crystal conducts best", "lowest_plasmon_eV": null, "interband_onset_eV": null, "reflectance_percent": {"450 nm": 42, "550 nm": 44, "633 nm": 51, "650 nm": 51}, "permittivity_at_633_nm": {"ε1": -1.4, "ε2": 14}, "interband_ε2": {"0.5 eV": 45, "0.75 eV": 28, "1 eV": 22, "1.25 eV": 21, "1.5 eV": 17, "2 eV": 13, "3 eV": 10, "5 eV": 6.6}, "plasmonic_quality_−ε1/ε2_at_633_nm": 0.1, "colour_CIELAB": {"L*": 73, "a*": 5, "b*": 4, "C*": 7}, "sunlight_absorbed_by_an_opaque_piece_percent": 47, "daylight_through_a_10_nm_film_percent": 37, "width_of_hyperbolic_range_eV": 0.0, "absorption_of_a_small_sphere_in_water_um2_per_um3": {"400 to 700 nm": 21, "700 to 1350 nm": 7.1}, "mean_interband_ε2_from_800_to_2500_nm": 25}, "structure": {"cell": {"a": 10.656, "b": 6.009, "c": 6.418, "beta": 105.27}, "sites": [["Ba", "4i", 0.3687, 0, 0.1911], ["Pd", "4i", 0.1183, 0, 0.6591], ["Pd", "8j", 0.1506, 0.2675, 0.3197], ["Bi", "2a", 0, 0, 0]], "relaxed_in": "r²SCAN", "starting_structure": "a calculated one from the Alexandria database"}, "ground_state": {"method": "r²SCAN", "program": "dft", "energy_above_hull_meV_per_atom": 65, "magnetic_order": "none"}, "notes_on_the_results": {"notes": ["The free electrons' plasma energy is 3.43 eV (4.4 at 31° from c, 2.8 at 16° from a and 2.8 along b). The plasmon is given for light polarised in the direction in which the crystal conducts best. That polarisation's ε₁ first rises through zero at 7.02 eV, but with an ε₂ of 2.7 that is too damped to count as a plasmon. With such a loss a zero counts only if its width is under a fifth of its energy, and this one's width is 3.49 eV. That polarisation has no plasmon up to 24 eV.", "For light polarised in the direction in which the crystal conducts best, the ε₂ of the transitions between bands is already over 1 at 0.3 eV, the lowest energy that is looked at, so no onset is given.", "At 633 nm, by axis, ε is −6.0 + 13i perpendicular to the ab plane, −0.04 + 14i along a and 1.8 + 15i along b. Depending on the polarisation, the reflectance runs from 47 to 57%, a contrast of 10 points.", "The absorption of a small sphere of it in water has no strong, clear peak between 0.5 and 5 eV, but rises to 70 μm² per μm³ by 5 eV. The sphere's plasmon needs ε₁ near −3.5 and a small ε₂.", "From 0.70 eV to 4.49 eV, ε₁ is negative for one polarisation and positive for another, and that is the widest of several such stretches. But to count as hyperbolic it has to be larger in size than ε₂ in both, and no such range is 0.05 eV wide. Within that stretch it comes nearest at 1.12 eV, where ε is −16 + 21i at 32° from c and 5.9 + 23i along b."]}, "run_times": {"this_property": ["r²SCAN single point with independent-particle optics (9 atoms, 294 k-points, 170 bands, k·p interpolation between the k-points): 6.2 min on 4 vCPUs (Intel Xeon)."]}}